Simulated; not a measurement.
{"film": "amorphous In–Ga–Zn oxide (In:Ga:Zn = 3:2:1)", "defect": "one H in an oxygen vacancy", "method": "Plane-wave PAW DFT in VASP 6.6.1, with the potentials In_d, Ga_d_GW, Zn, O and H, at 450 eV, in a periodic amorphous cell of about 72 metal atoms, made self-consistent at the one k-point (¼, ¼, ¼). Each run begins with a rough one in PBEsol, which in a charged cell gives a BRMIX warning, as it starts from neutral atoms. Every run is a single point at a structure that r²SCAN relaxed in our DFT code, in a cell that a learned potential had quenched. A defect's structure is a minimum from a search about one site. It needn't be the lowest there, nor its charge the stable one. The cell has one defect for about 100 O, and a uniform background cancels any charge. Its O are matched to the perfect film's by the least movement, which also names any vacant site, and a distance from the defect is from the nearest of that site and its H. r²SCAN and LAK are meta-GGAs, and HSE06 is a screened hybrid. A shift is a core electron's binding energy, as XPS sees it, less its element's mean in the perfect cell. An initial-state shift has no hole, and is that of the depth of r²SCAN's 1s level, for the metals too. A shift with the hole comes from the cost in total energy of taking an electron from one atom's O 1s, In 3d, Ga 2p or Zn 2p shell and out of the cell, while the valence electrons relax, without spin, and the atoms and the other core electrons are held. That cost less the 1s level's depth is set against its mean over eight O, or two atoms of that metal, drawn at random from the perfect cell, and the difference is added to the initial-state shift. A defect's cell is aligned with the perfect one on the levels of the half of the atoms that lie furthest from the defect. The atoms described are any hydroxyl's O, the nearest metal to any H on metal and, where electrons are trapped, the nearby metal or pair of metals whose spheres gain most s electrons in r²SCAN. Beside an H, those must also match the metals that hold the electrons in our DFT code. If that leaves no O or no metal, the most changed one is added, which is that within 4 Å whose 1s level the defect moves most, up or down. In, Ga and Zn count as bonded to O within 2.65, 2.35 and 2.5 Å, and to H within 2.45, 2.2 and 2.25, and H to O within 1.3.", "film's_making": "The film is modelled by 8 cubic, periodic and stoichiometric cells of 174 atoms, with no surface and no hydrogen of their own. A learned potential cooled each from a melt, at 10 K/ps from 1,900 to 700 K, at no pressure. r²SCAN relaxed the cells to zero pressure, though a cube keeps a shear stress of about 1 GPa, and aged them: it put a vacancy (neutral, and +2) or a proton at each O, or a hydride beside each metal atom, relaxed, undid that and relaxed again, and kept any form that was over 0.04 eV lower with no O–O or metal–metal bond. A wider search can still find lower ones. A sputtered or ALD film isn't made so, and its structure may differ.", "known_errors": "An initial-state shift can have the wrong sign beside a defect: in our first 450 or so defects, r²SCAN's hole added 0.4 to 1.0 eV at a hydroxyl, and took 0.3 to 1.0 eV from a metal with trapped electrons, 0.2 ± 0.1 from a hydride's metal and 0.1 ± 0.2 from an O beside a vacancy. Beside a charged defect that was alone, with no free carriers, the shifts would be roughly 0.2 eV higher for each positive charge and lower for each negative one, which can be 100% of them, and that isn't added. The few drawn atoms leave the zero of the shifts with a hole unsure by about 0.04 eV, or 8% of a shift of 0.5 eV. In five defects' cells, a cutoff of 600 eV or four k-points moved r²SCAN's shifts by at most 0.01 eV, or 2% of their mean size. Between gases, such shifts were within about 5% of those of PySCF with all electrons, though each metal had only two or three gases. No larger cell was tried, and no second code has repeated a film.", "lab_check": "Against hydroxyls' measured O 1s shifts in eight crystalline hydroxides and oxyhydroxides, r²SCAN's were 14% (0.16 eV) off on average, mostly too small, which passes our bar of 25%. LAK's and HSE06's were 12% off. In amorphous InGaZnO₄, ZnGa₂O₄ and ZnAl₂O₄, seven separations of O 1s from a metal's line, less the same in that metal's own oxide, were 92% (0.23 eV) off in r²SCAN, which misses that bar, though the sources themselves scatter by 0.1 to 0.3 eV. The shifts of metal–metal bonds in GaSe and InSe had the right sign and were 33% too small, but are too few for a test. No shift at a vacancy or a hydride was checked.", "series": "XPS shifts: single H atoms in oxygen vacancies in amorphous In–Ga–Zn oxide (In:Ga:Zn = 3:2:1)", "cell": {"name": "cell 8, site 126, from a later search", "atoms_with_no_defect": "In36 Ga24 Zn12 O102", "side_Å": 13.08, "film's_density_g/cm³": 6.15}, "charge": "+1", "hydrogen_is": "H on metal", "metals_about_the_vacant_site_in_the_perfect_film": "InGaZn", "atoms_within_4_Å_of_the_defect_or_described_below,_by_their_numbers_in_this_cell,_xyz_in_Å": "the vacant site: 0.05 -0.02 -0.03; H 173: 0.00 0.00 0.00; Ga 50: -1.10 0.38 1.19; In 15: 1.19 -1.64 0.32; O 147: -0.47 -1.58 1.91; O 135: -1.59 2.07 0.30; O 74: 2.13 -0.41 1.79; O 93: -2.78 -0.32 0.86; O 151: 2.63 -0.97 -1.13; O 131: 1.02 2.30 1.78; Zn 68: -0.92 2.67 -1.47; Ga 36: 2.57 1.37 1.44; O 170: -0.95 0.88 3.01; O 118: 0.74 2.18 -2.40; O 75: -0.81 -0.01 -3.32; O 171: 3.08 1.96 -0.18; In 27: 0.88 -0.75 3.46; In 19: 2.93 1.06 -2.00; O 97: 1.06 -3.45 -0.98; In 11: -3.56 1.29 -0.36; O 99: -1.21 -2.70 -2.43; O 120: 1.32 -3.37 1.66", "about_this_form": ["The perfect film here is a lower form of the cell, to which the search for this defect led, though the drawn atoms are the first form's.", "The film doesn't go back once this defect is undone, so its changes include a lasting rearrangement."], "atoms": [{"line": "O 1s of atom 135", "is": "the most changed O within 4 Å", "neighbours_(and_how_many_O_each_metal_has)": "Ga at 1.97 Å (4 O), Zn at 1.99 Å (4 O), In at 2.18 Å (5 O), In at 2.22 Å (6 O)", "from_the_defect_Å": 2.63, "in_the_perfect_film": "Ga at 1.99 Å (5 O), In at 2.14 Å (5 O), In at 2.15 Å (6 O), Zn at 2.19 Å (4 O)", "moved_from_there_Å": 0.1, "initial-state_shift_in_r²SCAN_eV": 0.59, "of_which_the_change_from_the_perfect_film_eV": 0.56, "shift_with_the_hole_eV": {"r²SCAN": 0.4, "LAK": 0.4, "HSE06": 0.41}}, {"line": "Ga 2p of atom 50", "is": "the nearest metal to an H on metal", "neighbours": "O at 1.85, 1.89, 1.97 and 2.18 Å; H at 1.67 Å; nearest metal In at 3.05 Å", "from_the_defect_Å": 1.67, "in_the_perfect_film": "O at 1.85, 1.86, 1.90, 1.99 and 2.10 Å; nearest metal Zn at 2.92 Å", "moved_from_there_Å": 0.17, "initial-state_shift_in_r²SCAN_eV": 0.49, "of_which_the_change_from_the_perfect_film_eV": 0.66, "shift_with_the_hole_eV": {"r²SCAN": 0.33, "LAK": 0.36, "HSE06": 0.33}}], "other_atoms_within_4_Å": {"columns": "the atom (and its neighbours), its distance from the defect in Å, its initial-state shift in r²SCAN, and the change in that from the perfect film, in eV", "rows": ["In 15 (5 O and 1 H, was 6 O) 2.02 0.63 0.37", "O 147 (In2Ga2) 2.52 0.20 0.23", "O 74 (In3Ga) 2.79 0.14 -0.41", "O 93 (InGa2) 2.93 -0.13 0.22", "O 151 (In2Ga2) 2.96 -0.05 0.08", "O 131 (In2Ga) 3.08 -0.25 -0.07", "Zn 68 (4 O) 3.18 0.67 0.37", "Ga 36 (4 O) 3.23 -0.55 -0.42", "O 170 (In2Ga2) 3.27 0.48 0.17", "O 118 (InGaZn2, was GaZn2) 3.30 0.25 0.54", "O 75 (InGa2) 3.41 0.09 0.18", "O 171 (In2Ga, was In2GaZn) 3.62 -0.46 -0.48", "In 27 (6 O) 3.65 0.04 -0.04", "In 19 (6 O) 3.66 0.01 0.18", "O 97 (In2Ga2) 3.71 0.52 0.04", "In 11 (6 O) 3.80 0.15 0.12", "O 99 (InGa2) 3.82 0.24 0.04", "O 120 (In3Ga) 3.96 0.01 -0.23"]}, "initial-state_shifts_in_r²SCAN_of_the_cell's_101_O": {"mean_change_from_the_perfect_film_of_the_13_within_4_Å_eV": 0.07, "greatest_eV": {"here": 1.25, "at_the_same_sites_in_the_perfect_film": 1.27}, "number_over_+0.8_eV": {"here": 2, "at_the_same_sites_in_the_perfect_film": 2}}, "rough_addition_to_the_shifts_beside_the_defect_if_it_were_alone,_with_no_background_or_free_carriers,_as_a_point_charge_in_the_film's_calculated_static_permittivity_eV": 0.18, "mean_seconds_for_one_hole_on_16_vCPUs,_with_the_last_two_starting_from_r²SCAN's_orbitals": {"the start in PBEsol": 222, "r²SCAN": 372, "LAK": 436, "HSE06": 2870}, "run_times": ["r²SCAN ground state, with core levels and field gradients, in VASP, 2 runs (174 atoms): 708 to 792 s each on 16 vCPUs (AMD EPYC).", "single points with a core hole in r²SCAN, then LAK, then HSE06, in VASP, 2 runs (174 atoms): 3,392 to 4,413 s each on 16 vCPUs (AMD EPYC).", "LAK ground state, with core levels and field gradients, in VASP (174 atoms): 857 s on 16 vCPUs (AMD EPYC).", "HSE06 ground state, with core levels and field gradients, in VASP (174 atoms): 3,999 s on 16 vCPUs (Intel Xeon)."]}